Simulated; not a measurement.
{"formula": "Cs2Pu2Cl7", "space_group": "Cmmm", "property": "magnetic ground state among collinear orders", "method": {"name": "r²SCAN+rVV10", "program": "dft", "known_error": "On compounds of Ce, Yb and the actinides in our tests, it told rightly whether a magnet has a net moment or is an antiferromagnet in 29 of 41, and gave moments to 30 of 43 that have no magnetic order."}, "notes": ["The moments are spins alone, and a site's is that within a sphere whose radius is about 0.4 of its atom's shortest bond.", "The values with spin–orbit coupling rest on a further run, with no atom moved and the spins started along c. All the others leave it out. A small change in an actinide's spin doesn't show that the coupling matters little.", "The polarisation is averaged over about 0.1 eV.", "A partly filled 5f shell has several states in r²SCAN, and a calculation can end in one that is up to 0.1 eV per atom above the lowest, with another gap and another ranking of the magnetic orders. In our tests, r²SCAN's volumes for metals with moments on plutonium ran from 6% too small to 10% too large. In our tests, r²SCAN put plutonium's dihalides, Pu₂Cl₅ and Pu₂Br₅ 50 to 150 meV per atom below mixtures of the metal and the trihalide. That is doubtful, since a study of the phase diagram of Pu and PuCl₃ found no lower chloride (Los Alamos report LADC-5728).", "The moments on plutonium are the spins alone, without the orbital moment, which opposes the spin and is usually as large or larger. The real moments on plutonium, and their order, may be quite different, and in many such metals they vanish. With five 5f electrons plutonium's real moment is about 1 μB at most, and with six it is zero, so a larger spin here doesn't mean a larger real moment.", "Without a U, r²SCAN+rVV10 can turn an insulating oxide or halide with moments into a metal.", "r²SCAN+rVV10 can give a metal moments that are too large, or that the real one lacks, and can choose the wrong order."], "caution": "Some of these results are doubtful; see the notes after them.", "structure": {"cell": {"a": 8.98, "b": 10.583, "c": 7.628}, "sites": [["Cs", "4g", 0.2834, 0, 0], ["Pu", "4j", 0, 0.2196, 0.5], ["Cl", "2c", 0.5, 0, 0.5], ["Cl", "4k", 0, 0, 0.2818], ["Cl", "8m", 0.25, 0.25, 0.2723]], "relaxed_in": "r²SCAN+rVV10", "starting_structure": "a calculated one from the Alexandria database"}, "values": {"magnetic_order": "ferromagnetic", "kind_of_order_is_decided_in_this_method": false, "net_moment_μB_per_formula_unit": 11.0, "magnetisation_T": 0.35, "site_moments_μB": {"Pu": 5.16}, "spin_polarisation_at_fermi_level_percent": 100, "whole_band_gap_of_the_insulating_spin_eV": 5.32, "with_spin_orbit": {"sizes_of_spin_moments_μB": {"Pu": 5.0}, "net_spin_moment_μB_per_formula_unit": 10.72}, "without_it_on_the_same_k_points": {"sizes_of_spin_moments_μB": {"Pu": 5.16}, "net_spin_moment_μB_per_formula_unit": 11.0}, "list_of_orders": [{"order": "parallel spins", "energy_meV_per_magnetic_atom": 0}, {"order": "spins opposed in none of the Pu–Pu pairs at 4.54 Å, none at 4.65 Å, none at 5.94 Å and all at 7.63 Å", "energy_meV_per_magnetic_atom": 0.1}, {"order": "spins opposed in none of the Pu–Pu pairs at 4.54 Å, all at 4.65 Å, all at 5.94 Å and none at 7.63 Å", "energy_meV_per_magnetic_atom": 5.9}, {"order": "spins opposed in none of the Pu–Pu pairs at 4.54 Å, all at 4.65 Å, all at 5.94 Å and all at 7.63 Å", "energy_meV_per_magnetic_atom": 5.9}]}, "ground_state": {"method": "r²SCAN+rVV10", "program": "dft", "energy_above_hull_meV_per_atom": 28}, "notes_on_the_results": {"notes": ["By their coarse meshes of k-points, the list's energies can be several meV off.", "The magnetic order is undecided, since the lowest states are too close to rank with confidence. One of them has opposed spins and no net moment, and the values are for another. The pairs that Cl bridges at over 140° are Pu–Cl–Pu at 5.94 Å (180°).", "This is the lowest state found from 13 collinear starts. The list's distances and energies, per Pu, are from rougher runs with fewer k-points, on the structure relaxed from parallel spins. With the full k-points, and relaxed only where that promised a gain, the best other state lies 0.1 meV per Pu higher. The list leaves out further states, from +9.3 up.", "It is a half-metal, with its gap in the minority spin. DFT can miss strong correlation in the 5f bands of plutonium, so the real states at the Fermi level may be quite different."]}}